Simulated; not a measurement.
{"formula": "Dy2O3", "space_group": "Ia-3", "property": "an insulator's quasiparticle gap, as photoemission measures it", "method": {"name": "G₀W₀, starting from the crystal as relaxed in r²SCAN", "program": "dft", "settings": {"start": "HSE06"}, "as_run": ["G₀W₀ from HSE06, by the DFT code, on the structure that r²SCAN relaxed in the DFT code, with the screening's full dependence on frequency and without spin–orbit coupling or phonons."], "by_quantity": ["band gap, least direct gap: G₀W₀ from HSE06"], "in_general": "One step of many-body perturbation theory corrects a starting functional's band edges for screened exchange and correlation. Excitons, phonons and spin–orbit coupling, which usually lower absorption edges, are left out. Started from r²SCAN it averaged 0.1 eV above 24 simple solids' measured gaps, and started from HSE06 0.3, scattering by 0.2. From r²SCAN, shallow filled d levels left gaps too narrow, by 1.4 eV in CuCl and 0.5 in ZnO, probably partly because our basis is incomplete. The DFT code calculates the quasiparticle levels. Our own scripts extrapolate them in plane waves and k-points, interpolate the corrections onto the crystal's denser bands, and for heavy atoms may estimate spin–orbit coupling from its effect in r²SCAN.", "caveats": ["Our PAW files hold the 4f electrons of Dy in the core, as those of a trivalent ion, so its 4f moments and levels are left out unless a method treats that shell by name."]}, "notes": ["G₀W₀ from HSE06, by the DFT code, on the structure that r²SCAN relaxed in the DFT code, with the screening's full dependence on frequency and without spin–orbit coupling or phonons.", "The 4f electrons of Dy are held in the core, so this is the gap between the other bands, and any 4f level inside it is missed. There is no harder PAW file with that core, so every run has the usual one for Dy."], "values": {"band_gap_by_G₀W₀_from_HSE06_in_eV": 6.49, "least_direct_gap_by_G₀W₀_from_HSE06_in_eV": 6.51, "excess_of_the_least_direct_gap_over_the_band_gap_by_G₀W₀_from_HSE06_in_eV": 0.03}, "structure": {"cell": {"a": 10.598}, "sites": [["Dy", "8a", 0, 0, 0], ["Dy", "24d", 0.2825, 0, 0.25], ["O", "48e", 0.0986, 0.141, 0.6295]], "relaxed_in": "r²SCAN", "starting_structure": "a calculated one from the Materials Project"}, "notes_on_the_results": {"notes": ["Band gap by G₀W₀: 6.49 eV, indirect, from a point near k = (0.5, 0, 0) to Γ. At their nearest, the two edges' k-points lie 0.30 Å⁻¹ apart. The least direct gap is 6.51 eV, at Γ. Other k-points, in another valley or along a flat band, lie so near an edge in energy that whether the gap is direct is too close to tell. Taken at face value, the valence band is 0.03 eV lower at Γ than at a point near k = (0.5, 0, 0). Here k is in the reciprocal axes of the conventional cell.", "In HSE06, G₀W₀'s two edge states lie 5.48 eV apart. With bare exact exchange in place of HSE06's exchange and correlation they would lie 13.5 eV apart, so screening takes back 7.0 eV. The quasiparticles' weights Z are 0.80 at the top and 0.86 at the bottom.", "Convergence: 8 k-points, with the screening and the empty bands cut off at 100 eV, give an unconverged 5.89 eV. Extrapolating the mesh, from 2 and 8 points, changes that by 0.00 eV. Extrapolating the basis, by runs with harder PAW files and cutoffs of up to 260 eV on a coarser mesh, from r²SCAN, and by a remainder that is fitted to higher cutoffs in small cells, changes it by +0.60 eV. The numerical error is about ±0.10 eV, mostly from the basis."], "on_the_method": {"caveats": ["The numerical error is about ±0.10 eV, mostly from the basis."], "uncertainty_of_the_calculation": {"band gap": "0.1 eV"}}}, "run_times": {"this_calculation": ["G₀W₀@HSE06 quasiparticle energies with their ground state (40 atoms, 2 k-points, 1,511 bands, 100 eV screening cutoff): 3.5 min on 4 vCPUs (AMD EPYC).", "G₀W₀@HSE06 quasiparticle energies with their ground state (40 atoms, 2×2×2 k-mesh, 1,511 bands, 100 eV screening cutoff): 2.1 min on 16 vCPUs (AMD EPYC).", "G₀W₀@r²SCAN quasiparticle energies with their ground state, 2 runs (40 atoms, 1 k-point): 35 s (1,511 bands, 100 eV screening cutoff) and 78 s (1,614 bands, 105 eV screening cutoff) on 4 vCPUs (AMD EPYC).", "G₀W₀@r²SCAN quasiparticle energies with their ground state (40 atoms, 1 k-point, 3,024 bands, 165 eV screening cutoff): 40 s on 16 vCPUs (AMD EPYC).", "G₀W₀@r²SCAN quasiparticle energies with their ground state (40 atoms, 1 k-point, 5,826 bands, 260 eV screening cutoff): 1.7 min on 60 vCPUs (AMD EPYC).", "Together these used 2.8 vCPU-hours."]}}